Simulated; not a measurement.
{"step": "cyclo[CH(O)CHCHCHCHCH]* + O* → cyclo[CCHCHCH(O)CHCH]* + OH*", "face": "Mo(110)", "about": "Part of a network of reactions for the thermal atomic layer deposition of Mo on itself. The slab was cut from the crystal at rev-vdW-DF2's lattice (a = 3.149 Å), and is 6.7 Å thick, with its lowest 50% of atoms held. In rev-vdW-DF2's tests of this slab with Cl, CO and an adatom, a finer k-mesh than the energies' moved an energy of adsorption by up to 0.03 eV (1.5%), a wider cell (where the site was the same) by 0.02 eV (0.8%), and more held layers by 0.02 eV (0.9%), where the percentages are of those energies' mean size. ", "method": "Plane-wave PAW DFT in our DFT code. rev-vdW-DF2 made the structures and vibrations, from starts that learned potentials proposed, and r²SCAN+rVV10, optB88-vdW and RPBE are single points on those structures. optB88-vdW is close kin to rev-vdW-DF2, so their agreement shows little, and RPBE has no dispersion, so it binds large fragments too weakly. A star marks what is adsorbed. Each fragment is alone in its cell on a clean face, where a film that grows is crowded and rough. Energies are electronic, with no zero-point energy unless they say so. The slab is Mo64, with its lowest 32 atoms held, in a cell of 1.12 nm² by 22.5 Å, with a dipole correction. Its k-mesh is 2×2 shifted for structures and 3×3 for energies, which are extrapolated from a Gaussian smearing of 0.2 eV. Each energy had a search for lower electronic states. rev-vdW-DF2's also tested for a magnet, and the other methods have spin only where it found one. Wavenumbers are with the slab held still, so by the reduced mass the stretch of a bond to one of its atoms is too low, by up to about half where that atom is much the lighter. Reactants and products are each at their lowest found, and apart, from runs that aren't among those timed here. Atoms count as bonded within 1.22 times the sum of their covalent radii plus 0.1 Å, and hollows of different stacking aren't told apart.", "search": "The learned potential PET-MAD began 18 scans and 40 guesses with the bonds half made, and refined the lowest, which it also tried at 24 other places. Another learned potential climbed from 32 copies of the lowest tops. DFT tried 3 of the lowest paths, and a lower one may exist. Moves between sites and conformers are taken to be faster than the step. One calculator jumped between all these structures, which is the likely cause of any warning on its trajectory's energy.", "known_errors": ["Against 15 barriers of small molecules on Ru, Rh, Ir and NiAl, derived from measurements (three are those of functionals that match molecular beams, one of them RPBE), the mean absolute error was 0.41 eV (46% of the mean size) in rev-vdW-DF2, 0.50 (55%) in r²SCAN+rVV10, 0.35 (39%) in optB88-vdW and 0.16 (18%) in RPBE. On average rev-vdW-DF2 put the 7 from the gas 0.56 eV (77%) too low, the 5 splittings on the surface 0.29 eV (31%) too low and the 3 recombinations 0.28 eV (22%) too high. In rev-vdW-DF2, 29 differences between them of over 0.2 eV (0.87 on average) were 58% off, and 86% had the right sign. So rev-vdW-DF2 missed our pass mark (0.2 eV and 25%, with differences under 50% off and 85% right in sign). RPBE met it. Trends between faces are barely tested. No measured case had a halogen, a precursor or a large ligand, or was on Mo or a silicide.", "A random 162 steps were searched again on PET-MAD alone, about three times as hard and from another seed. In rev-vdW-DF2 its top was over 0.1 eV lower (about 14% of a typical barrier) in 24, and that much higher in 11. Only 10 of the lower ones were converged saddles that lead to the products, and those were at most 0.5 eV lower.", "As a test of the program alone, VASP made r²SCAN+rVV10 single points on the same structures for 1099 steps of smaller fragments without spin. Its barriers differed from our DFT code's by a mean 0.004 eV (0.6% of their mean size), and by at most 0.03."], "outcome": "The top is a saddle that was converged on DFT's forces, with a negative curvature along its mode. DFT relaxations from its two sides gave the structures before and after it. Those could stop at 0.05 eV/Å, so either may be a shelf and no true minimum.", "top_above_the_reactants_eV": {"rev-vdW-DF2": 1.72, "r²SCAN+rVV10": 1.8, "optB88-vdW": 1.76, "RPBE": 1.76, "range": "0.08 eV, 5% of their mean size (0.08 eV without RPBE)"}, "reaction_energy_eV": {"rev-vdW-DF2": 1.18, "r²SCAN+rVV10": 1.21, "optB88-vdW": 1.23, "RPBE": 1.24, "range": "0.06 eV, 5% of their mean size (0.05 eV without RPBE)", "signs": "agree"}, "rates": {"about": "By transition-state theory, at kT/h over the highest in free energy of the top and the two sides, with no tunnelling, diffusion or count of equivalent paths. Where two fragments meet, a constant is per site, and is to be multiplied by both coverages. The adsorbate's atoms vibrate harmonically on a rigid slab, with imaginary modes and those under 50 cm⁻¹ raised to that, which understates the entropy of what is loosely bound.", "°C": [200, 300, 400], "forward": {"rev-vdW-DF2_zero_point_change_to_the_top_eV": -0.11, "rev-vdW-DF2_prefactor_over_the_top_at_300_°C_per_s": "5.6e+12", "log10_rate_constant_per_s": {"rev-vdW-DF2": [-4.4, -1.4, 0.7], "r²SCAN+rVV10": [-5.3, -2.1, 0.1], "optB88-vdW": [-4.9, -1.8, 0.4], "RPBE": [-4.9, -1.8, 0.4], "range": [0.9, 0.7, 0.6], "range_without_RPBE": [0.9, 0.7, 0.6]}}, "backward": {"rev-vdW-DF2_zero_point_change_to_the_top_eV": -0.07, "rev-vdW-DF2_prefactor_over_the_top_at_300_°C_per_s": "3.5e+12", "log10_rate_constant_per_s": {"rev-vdW-DF2": [7.6, 8.5, 9.1], "r²SCAN+rVV10": [7.0, 8.0, 8.7], "optB88-vdW": [7.6, 8.5, 9.1], "RPBE": [7.8, 8.6, 9.2], "range": [0.8, 0.6, 0.5], "range_without_RPBE": [0.6, 0.5, 0.4]}}}, "in_rev-vdW-DF2": {"apart": {"cyclo[CH(O)CHCHCHCHCH]*": "O to 2 Mo; C to 2 Mo (×3); C to 1 Mo (×2)", "O*": "O to 3 Mo", "OH*": "O to 3 Mo", "cyclo[CCHCHCH(O)CHCH]*": "O to 2 Mo; C to 2 Mo (×2); C to 1 Mo (×2); C to 3 Mo"}, "along_the_path": {"before": {"eV_against_the_top_on_the_structures_mesh": -1.57, "parting_C8–H9_Å": 1.09, "forming_H9–O14_Å": 2.4, "bonded": "O to 3 Mo (×2); C to 1 Mo (×4); C to 2 Mo (×2)"}, "top": {"eV_against_the_top_on_the_structures_mesh": 0.0, "parting_C8–H9_Å": 1.63, "forming_H9–O14_Å": 1.14, "bonded": "O to 2 Mo; C to 2 Mo (×2); C to 1 Mo (×3); H to 1 Mo; O to 3 Mo"}, "after": {"eV_against_the_top_on_the_structures_mesh": -0.24, "parting_C8–H9_Å": 2.78, "forming_H9–O14_Å": 0.97, "bonded": "O to 2 Mo; C to 2 Mo (×2); C to 1 Mo (×3); O to 3 Mo"}}, "at_the_top": {"bonds_to_the_slab_Å": {"O1–Mo(s)": [2.1, 2.17], "C4–Mo(s)": [2.38, 2.53], "C6–Mo(s)": [2.15], "C8–Mo(s)": [2.26, 2.41], "H9–Mo(s)": [2.06], "C10–Mo(s)": [2.27], "C12–Mo(s)": [2.38], "O14–Mo(s)": [2.15, 2.18, 2.18]}, "own_bonds_Å": {"O1–C2": 1.47, "C2–C4": 1.53, "C4–C6": 1.47, "C6–C8": 1.49, "C8–C10": 1.44, "C2–C12": 1.51, "C10–C12": 1.42}, "bader_charge_e": -2.52, "bader_charges_e": {"O1": -1.06, "C2": 0.43, "C4": -0.28, "C6": -0.22, "C8": -0.49, "C10": -0.14, "C12": -0.21, "O14": -1.15}, "work_function_eV": {"clean": 4.84, "with_it": 4.24}, "d_band_centre_of_the_bonded_atoms_when_clean_eV": -0.21, "largest_move_of_a_slab_atom_Å": 0.15, "wavenumbers_cm-1": "939i 124 159 202 273 296 307 320 393 411 448 460 486 503 526 543 631 683 763 772 818 838 875 904 956 967 1068 1095 1115 1194 1211 1225 1267 1297 1330 1368 1596 2870 2996 3004 3014 3019", "structure_Å": "O1 0.00 0.00 1.65; C2 0.21 -1.19 2.49; H3 0.21 -0.82 3.54; C4 1.58 -1.80 2.17; H5 2.40 -1.27 2.69; C6 1.73 -3.26 2.18; H7 2.51 -3.72 2.79; C8 0.52 -4.06 1.84; H9 1.15 -5.56 1.96; C10 -0.76 -3.53 2.23; H11 -1.58 -4.21 2.49; C12 -0.95 -2.12 2.26; H13 -1.91 -1.74 2.63; O14 1.77 -6.36 1.44; Mo(s) -1.47 -0.22 0.08; Mo(s) 1.35 -0.38 0.09; Mo(s) 2.23 -2.83 0.13; Mo(s) 0.35 -5.44 0.06; Mo(s) -0.63 -2.93 0.05; Mo(s) 1.29 -8.00 0.09; Mo(s) 3.20 -5.52 0.06"}}, "run_times": ["a search for a fragment's poses with the learned potential PET-MAD (77 atoms): 458 s on 16 vCPUs (AMD EPYC).", "a search for a step's saddles with the learned potential PET-MAD (78 atoms): 379 s on 16 vCPUs (AMD EPYC).", "rev-vdW-DF2 search for a saddle and its ends in our DFT code, with the learned potential PET-MAD choosing the steps, 2 runs (78 atoms): 256 to 1,286 s each on 16 vCPUs (AMD EPYC).", "rev-vdW-DF2 relaxation of a slab in our DFT code (64 atoms): 29 s on 16 vCPUs (AMD EPYC).", "rev-vdW-DF2 single point on a slab in our DFT code, with a search for lower electronic states, 3 runs (64 to 78 atoms): 19 to 305 s each on 16 vCPUs (AMD EPYC).", "r²SCAN+rVV10 single point on a slab in our DFT code, with a search for lower electronic states, 2 runs (64 to 78 atoms): 123 to 170 s each on 16 vCPUs (AMD EPYC).", "optB88-vdW single point on a slab in our DFT code, with a search for lower electronic states, 2 runs (64 to 78 atoms): 37 to 61 s each on 16 vCPUs (AMD EPYC).", "RPBE single point on a slab in our DFT code, with a search for lower electronic states, 2 runs (64 to 78 atoms): 32 to 47 s each on 16 vCPUs (AMD EPYC).", "searches for saddles and their ends with a learned potential, and not DFT (78 atoms): 16 s on one shared H100.", "rev-vdW-DF2 force constants of an adsorbate by finite differences in our DFT code, 3 runs (78 atoms): 402 to 561 s each on 16 vCPUs (AMD EPYC)."]}